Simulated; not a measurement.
{"formula": "IrH2Br6", "space_group": "C2/c", "property": "refractive index and optical absorption", "method": {"name": "r²SCAN+rVV10 by independent particles, moved to HSE06's gap, without excitons, local fields, phonons or spin–orbit coupling", "program": "dft", "known_error": "Our tests don't cover a spectrum that fails its checks."}, "notes": ["Coordinates of k are in the reciprocal axes of the conventional cell.", "The remaining notes are on the crystal's structure and ground state.", "Without a U, the gap in r²SCAN+rVV10 of a compound with moments on an open d shell can be several times too narrow.", "The magnetic orders were compared without spin–orbit coupling, which is strong on Ir, and can change which is lowest.", "r²SCAN+rVV10 can choose the wrong magnetic order, or give one to a crystal that really has none."], "caution": "Some of these results are doubtful; see the notes after them.", "structure": {"cell": {"a": 13.949, "b": 11.341, "c": 6.353, "beta": 114.44}, "sites": [["Ir", "4e", 0, 0.0832, 0.25], ["H", "8f", 0.1225, 0.4797, 0.8551], ["Br", "8f", 0.1066, 0.0781, 1.0169], ["Br", "8f", 0.117, 0.2293, 0.5051], ["Br", "8f", 0.1346, 0.4051, 0.0493]], "relaxed_in": "r²SCAN+rVV10", "starting_structure": "a calculated one from the Alexandria database"}, "values": {"refractive_index_at_589_nm": null, "onset_of_direct_absorption_at_1_per_μm_eV": null}, "ground_state": {"method": "r²SCAN+rVV10", "program": "dft", "energy_above_hull_meV_per_atom": 46, "magnetic_order": "antiferromagnetic"}, "notes_on_the_results": {"notes": ["The unshifted direct gap is under 0.15 eV. The dipoles grow as one over that gap, and a shift doesn't shrink them, so the absorption near the edge can be far too high. So none of the figures in these notes is given as a value.", "Optical spectrum by independent particles, in the DFT code with r²SCAN+rVV10, without excitons, local fields, phonons or spin–orbit coupling. Every transition is moved up by 0.82 eV, which makes the least direct gap 0.96 eV, as in HSE06. That is also its band gap.", "The transition across r²SCAN+rVV10's least direct gap, at the zone-boundary point k = (1, 0, 0), is weak: its Kane energy 2|p|²/m is 0.01 eV, as a mean over polarisations. No transition at that point up to 3.0 eV higher has a mean Kane energy of 1 eV.", "Averaged over polarisations, absorption reaches 1 per μm (10⁴ cm⁻¹) at 0.98 eV, which is 0.01 eV above the band gap of 0.96 eV, and 10 per μm at 1.55 eV. At 589 nm (2.10 eV) it is 14 per μm.", "Some polarisation reaches 1 per μm at 0.96 eV, and at 1.07 eV all of them do, a spread of 0.11 eV. The first polarisation lies at 16° from a and the last along b, 90° apart.", "Up to 8 eV, the mean ε₂, smoothed by 0.1 eV, has 5 peaks, of which the lowest in energy and the most prominent are 4.1 at 1.6 eV, 3.6 at 4.8 eV, 4.8 at 5.5 eV and 4.2 at 6.7 eV.", "With the ions held, the mean permittivity is 5.78 in the static limit, for a long-wave index of 2.41 and a birefringence of 0.312. At 589 nm the mean refractive index is 1.98 (1.89 along b, 1.92 at 39° from a and 2.26 at 15° from c), with a birefringence of 0.367. That photon's energy lies above the direct gap, so the index there is the real part of a complex one, and can change fast with the wavelength. The mean index doesn't rise from 656 nm to 486, where it is 2.05 and 1.93, so it has no Abbe number.", "Sunlight (AM1.5G) offers 50.2 mA/cm² above the band gap of 0.96 eV, of which a film 500 nm thick on a mirror, with no reflection at its front, absorbs 48.6. With only the radiative loss of a perfect absorber with that gap, the film's efficiency would be 30.2%.", "The shift exceeds the gap that it corrects, so the strength of the absorption near the edge is uncertain. In a magnet one shift for all transitions is crude, and those within an ion's own shell, which colour many such crystals, are missing. Local fields would lower the index and the absorption most for light polarised perpendicular to its chains. If p, d or f levels of Ir form a band edge, spin–orbit coupling mixes them, which can brighten a weak or forbidden transition, though not one that parity forbids, and can shrink the spread between polarisations.", "The remaining notes are on the crystal's structure and ground state.", "The crystal's relaxation moved far from the starting structure.", "Spin–orbit coupling takes the ground state's largest spin moment from 0.44 to 0.27 μB."]}, "run_times": {"this_property": ["HSE06 single point with band energies, 3 runs (18 atoms, 18 k-points, spin-polarised): from 83 s (bands at 6 k-points) to 2.3 min (bands at 5 k-points) on 16 vCPUs (Intel Xeon), summing to 5.2 min.", "PBEsol+U single point, 5 runs (18 atoms, 9 k-points, spin-polarised): 12 to 23 s each on 4 vCPUs (Intel Xeon), summing to 89 s.", "PBEsol+U search for the lowest filling of the orbitals (18 atoms, 9 k-points, spin-polarised, light settings): 73 s on 4 vCPUs (Intel Xeon).", "r²SCAN+rVV10 single point with independent-particle optics (18 atoms, 96 k-points, 48-point k-mesh for the optics, 154 bands, k·p interpolation between the k-points, spin-polarised): 2.5 min on 16 vCPUs (Intel Xeon).", "r²SCAN+rVV10 single point with independent-particle optics (18 atoms, 96 k-points, 1 k-point for the optics, 33 empty bands, spin-polarised): 63 s on 16 vCPUs (Intel Xeon).", "Together these used 2.5 vCPU-hours."]}}